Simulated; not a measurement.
{"formula": "K3GaO3", "space_group": "C2/m", "property": "phonon spectrum", "method": {"name": "harmonic phonons by finite displacements in r²SCAN", "program": "The DFT code for the forces and phonopy 4.13 for the interpolation, with our own scripts for the force constants and sums", "known_error": "In our tests of r²SCAN on insulators without moments, the highest optical frequency at Γ, without any longitudinal shift, was typically 1.3% from the measured one (91 crystals) and the entropy at 298 K 1.2% (62), with nine in ten within about 6 and 4%, but one soft polar mode was 30% too low."}, "notes": ["The force constants are from frozen waves at 6 distinct wavevectors, on a superlattice that is at least 12 Å across.", "The LO–TO splitting is from Born charges and ε∞ found by perturbation theory with r²SCAN.", "The optical frequencies at Γ are without the shift of the longitudinal modes.", "The sums over the modes are given whether or not the crystal survives to each temperature, and leave out anharmonicity and thermal expansion.", "An instability between the calculated wavevectors could be missed, as could a weak one to a uniform strain.", "The Debye temperature is that of a Debye spectrum with the same mean frequency, and can lie far from the usual one, which rests on the sound waves.", "The dispersion's lines are in the reciprocal axes of the conventional cell, and run from Γ up to the wave that doubles the primitive cell. A point with * is interpolated, which is least sure for the lowest branches, and can make a real mode imaginary. At ζ = 0 the longitudinal modes have their shift for that direction.", "Wavevectors q are in the reciprocal axes of the conventional cell. After ≡ comes the shortest equivalent one.", "The remaining notes are on the crystal's structure and ground state.", "The gap in r²SCAN is typically 20 to 30% too narrow, by our tests."], "caution": "Some of these results are doubtful; see the notes after them.", "values": {"has_imaginary_modes": null, "highest_frequency_cm-1": 670, "optical_frequencies_at_gamma_cm-1": [65, 81, 86, 97, 98, 102, 106, 115, 122, 124, 126, 130, 143, 152, 153, 166, 174, 179, 187, 195, 212, 215, 219, 236, 247, 255, 268, 273, 286, 329, 350, 448, 483, 509, 586, 603, 610, 624, 649], "highest_longitudinal_frequency_at_gamma_cm-1": 670, "frequencies_at_zone_boundary_cm-1": {"q = (1, 0, 0) ≡ (0, 1, 0)": [3, 58, 64, 67, 90, 93, 95, 98, 108, 110, 112, 120, 124, 134, 137, 147, 152, 162, 165, 168, 169, 181, 198, 207, 220, 232, 232, 248, 253, 270, 278, 287, 354, 355, 448, 480, 518, 590, 600, 624, 655, 662], "q = (1, 0, 1/2) ≡ (0, 1, 1/2)": [47, 68, 85, 88, 89, 95, 105, 106, 111, 119, 120, 122, 127, 129, 136, 146, 147, 150, 154, 160, 161, 170, 177, 186, 217, 230, 244, 245, 266, 277, 277, 324, 330, 351, 442, 506, 517, 588, 612, 629, 633, 651], "q = (1/2, 1/2, 1/2)": [50, 60, 69, 75, 95, 96, 104, 109, 114, 115, 123, 126, 130, 132, 133, 135, 149, 153, 157, 162, 168, 169, 181, 199, 210, 230, 244, 245, 258, 274, 285, 299, 340, 357, 440, 506, 524, 596, 607, 624, 626, 653], "q = (0, 0, 1/2)": [56, 64, 65, 69, 74, 78, 101, 103, 103, 110, 116, 121, 125, 131, 142, 144, 155, 156, 156, 159, 163, 175, 184, 202, 218, 234, 244, 252, 260, 283, 285, 322, 327, 345, 446, 508, 548, 586, 604, 609, 640, 646], "q = (1/2, 1/2, 0)": [64, 67, 71, 73, 80, 100, 104, 105, 108, 116, 117, 117, 123, 134, 135, 139, 144, 153, 158, 166, 174, 174, 187, 198, 214, 225, 237, 250, 258, 275, 280, 328, 333, 343, 446, 481, 551, 588, 608, 628, 634, 654]}, "dispersion_cm-1": {"(ζ, 0, 0)": {"ζ = 0": [0, 0, 0, 65, 81, 87, 97, 98, 102, 106, 115, 122, 124, 130, 137, 143, 152, 153, 166, 174, 181, 187, 208, 212, 215, 219, 236, 247, 255, 268, 275, 329, 335, 350, 448, 484, 571, 586, 603, 610, 642, 649], "ζ = 1/2*": [52, 66, 71, 79, 86, 97, 103, 104, 107, 109, 114, 121, 129, 131, 135, 136, 147, 155, 162, 164, 172, 177, 180, 200, 215, 225, 245, 246, 253, 273, 284, 327, 338, 338, 446, 481, 557, 589, 602, 629, 634, 654], "ζ = 1": [3, 58, 64, 67, 90, 93, 95, 98, 108, 110, 112, 120, 124, 134, 137, 147, 152, 162, 165, 168, 169, 181, 198, 207, 220, 232, 232, 248, 253, 270, 278, 287, 354, 355, 448, 480, 518, 590, 600, 624, 655, 662]}, "(0, ζ, 0)": {"ζ = 0": [0, 0, 0, 65, 81, 86, 97, 102, 106, 115, 119, 124, 126, 130, 132, 143, 152, 160, 166, 174, 179, 187, 195, 215, 219, 236, 240, 247, 255, 268, 273, 286, 350, 360, 448, 483, 509, 586, 603, 624, 649, 670], "ζ = 1/2*": [24, 38, 61, 66, 72, 95, 98, 99, 104, 111, 114, 124, 127, 130, 134, 137, 156, 158, 169, 171, 174, 181, 202, 212, 219, 231, 236, 247, 261, 264, 275, 287, 352, 358, 448, 482, 513, 588, 602, 624, 651, 667], "ζ = 1": [3, 58, 64, 67, 90, 93, 95, 98, 108, 110, 112, 120, 124, 134, 137, 147, 152, 162, 165, 168, 169, 181, 198, 207, 220, 232, 232, 248, 253, 270, 278, 287, 354, 355, 448, 480, 518, 590, 600, 624, 655, 662]}, "(0, 0, ζ)": {"ζ = 0": [0, 0, 0, 65, 81, 87, 97, 98, 102, 110, 115, 122, 124, 127, 130, 143, 153, 165, 166, 174, 187, 190, 203, 212, 215, 219, 236, 247, 255, 268, 278, 326, 329, 350, 448, 507, 546, 586, 603, 610, 638, 649], "ζ = 1/4*": [31, 40, 56, 66, 80, 86, 90, 98, 104, 107, 118, 120, 128, 129, 137, 147, 149, 157, 167, 169, 173, 185, 189, 207, 217, 230, 241, 253, 253, 275, 282, 326, 326, 348, 447, 507, 547, 586, 604, 609, 639, 648], "ζ = 1/2": [56, 64, 65, 69, 74, 78, 101, 103, 103, 110, 116, 121, 125, 131, 142, 144, 155, 156, 156, 159, 163, 175, 184, 202, 218, 234, 244, 252, 260, 283, 285, 322, 327, 345, 446, 508, 548, 586, 604, 609, 640, 646]}}, "density_of_states": {"bin_width_cm-1": 40, "percent_of_modes": [1, 8, 16, 19, 11, 6, 10, 4, 5, 0, 0, 2, 3, 2, 2, 6, 3]}, "mean_frequency_cm-1": 245, "mean_frequency_by_element_cm-1": {"K": 135, "Ga": 241, "O": 357}, "debye_temperature_of_the_mean_frequency_K": 471, "widest_gap_cm-1": 79, "branch_groups": [{"branches": 34, "range_cm-1": [0, 360], "kinetic_energy_percent": {"K": 53, "O": 32, "Ga": 15}}, {"branches": 1, "range_cm-1": [439, 448], "kinetic_energy_percent": {"O": 96}}, {"branches": 2, "range_cm-1": [480, 571], "kinetic_energy_percent": {"O": 80, "Ga": 19}}, {"branches": 5, "range_cm-1": [586, 670], "kinetic_energy_percent": {"O": 88, "Ga": 12}}], "zero_point_energy_meV_per_atom": 45.7, "vibrational_free_energy_meV_per_atom": {"50 K": 45, "100 K": 42, "200 K": 26, "298 K": 1, "600 K": -117, "1000 K": -330}, "vibrational_entropy_J_per_K_mol_atoms": {"50 K": 2.9, "100 K": 9.5, "200 K": 20.6, "298 K": 28.7, "600 K": 44.8, "1000 K": 57.2}, "isochoric_heat_capacity_J_per_K_mol_atoms": {"50 K": 6.0, "100 K": 12.9, "200 K": 19.0, "298 K": 21.5, "600 K": 23.9, "1000 K": 24.6}, "isochoric_specific_heat_at_298_K_J_per_g_K": 0.641, "mean_on_site_force_constant_N_per_m": {"K": 48, "Ga": 359, "O": 154}, "rms_displacement_along_one_axis_at_298_K_Å": null, "rms_displacement_along_one_axis_at_0_K_Å": null, "rms_displacement_by_axis_at_298_K_Å": null}, "structure": {"cell": {"a": 7.108, "b": 11.042, "c": 6.453, "beta": 101.98}, "sites": [["K", "4g", 0, 0.1918, 0], ["K", "4h", 0, 0.2593, 0.5], ["K", "4i", 0.3735, 0, 0.1481], ["Ga", "4i", 0.1706, 0, 0.6471], ["O", "4i", 0.0978, 0, 0.3427], ["O", "8j", 0.2074, 0.3632, 0.2342]], "relaxed_in": "r²SCAN", "starting_structure": "a calculated one from the Materials Project"}, "ground_state": {"method": "r²SCAN", "program": "dft", "energy_above_hull_meV_per_atom": 0, "magnetic_order": "none"}, "notes_on_the_results": {"notes": ["The mode of 3 cm⁻¹ at the zone-boundary point q = (1, 0, 0) ≡ (0, 1, 0) is within the calculation's noise of zero, and so might be imaginary.", "The zone's boundary is listed only where a wave doubles the cell. The softest mode there has 63% of its kinetic energy on K and 33% on O.", "A mode at Γ or on the zone's boundary is too soft, beside the calculation's noise, to be sure of its frequency or that it's real, so the displacements are unsettled and may be far off, and the sums at 50 to 200 K are less sure than the rest."]}, "run_times": {"this_property": ["r²SCAN single point, 27 runs (14 atoms, 64 k-points): 15 to 24 s each on 4 vCPUs (AMD EPYC), summing to 9.8 min.", "r²SCAN single point, 79 runs (28 atoms, 32 k-points): 10 to 18 s each on 16 vCPUs (AMD EPYC), summing to 18 min.", "r²SCAN DFPT permittivity and Born charges with their ground state (14 atoms, 36 k-points, further k-points of its own for the field's response): 13 s on 16 vCPUs (AMD EPYC).", "phonopy, phonon spectrum and thermal properties from given force constants (14 atoms): 6 s on 4 vCPUs (AMD EPYC).", "phonopy, phonon density of states from given force constants (14 atoms): 3 s on 4 vCPUs (AMD EPYC).", "phonopy, phonon dispersion from given force constants (14 atoms): 3 s on 4 vCPUs (AMD EPYC).", "Together these used 5.5 vCPU-hours."]}}